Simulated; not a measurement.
{"formula": "CaSe", "space_group": "R3m", "property": "Bader charges", "method": {"name": "r²SCAN+rVV10, with Bader's analysis of the density", "program": "our DFT code", "known_error": "In our tests on over 100 crystals, our DFT code's and VASP's mean charges of an element differed by 0.01 e in the median, and by about 0.3 e at most, in perchlorates, where our DFT code's match a calculation with all the electrons."}, "notes": ["A Bader charge is not an oxidation state: in a salt it's usually smaller, and in an alloy it also counts how the atoms share the space.", "Our own script averages the atoms' charges, and gives any maximum of the density on a bond between two like atoms of a non-metal or metalloid to those atoms.", "The remaining notes are on the crystal's structure and ground state.", "The gap in r²SCAN+rVV10 is typically 20 to 30% too narrow, by our tests."], "structure": {"cell": {"a": 4.1, "c": 21.521}, "sites": [["Ca", "3a", 0, 0, 0], ["Ca", "3a", 0, 0, 0.1693], ["Se", "3a", 0, 0, 0.4161], ["Se", "3a", 0, 0, 0.5863]], "relaxed_in": "r²SCAN+rVV10", "starting_structure": "a calculated one from the Alexandria database"}, "values": {"mean_charges_e": {"Ca": 1.49, "Se": -1.49}, "mean_basin_volumes_Å3": {"Ca": 14.1, "Se": 38.1}}, "ground_state": {"method": "r²SCAN+rVV10", "program": "our DFT code", "energy_above_hull_meV_per_atom": 110, "magnetic_order": "none"}, "notes_on_the_results": {"notes": ["The remaining notes are on the crystal's structure and ground state.", "The crystal lies 110 meV per atom above another structure of this formula, a measured one (COD 9008607) in space group Fm-3m."]}, "run_times": {"this_property": ["Our DFT code, r²SCAN+rVV10 single point with Bader charges (4 atoms, 392 k-points): 18 s on 4 vCPUs (Intel Xeon)."]}}